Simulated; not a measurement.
{"formula": "RbLiZn2O3", "space_group": "P4_2/mnm", "property": "dielectric response", "method": {"name": "r²SCAN perturbation theory, at 0 K", "program": "dft", "known_error": "In our tests against measurements, in r²SCAN, electronic permittivities of main-group and closed-shell compounds were typically 4% too high (65 crystals), and static ones under 20 were 4% off (85, mostly measured at room temperature)."}, "notes": ["The indices and the reflectance, at normal incidence, hold well below the gap and above the vibrations, and the polarisability is by Clausius and Mossotti's relation. A single permittivity is a mean over directions, and the single index and the reflectance follow from the mean electronic permittivity. The principal indices are listed lowest first, and the birefringence is their spread.", "Tensors have x along a and y in the plane of a and b, and a Born tensor is that of the atom at its site's listed position, with a row for each direction of the field. An element's sites are numbered in the structure's order.", "The listed frequencies are harmonic, at Γ and transverse, with each degenerate set given once. Stability away from Γ wasn't calculated.", "The remaining notes are on the crystal's structure and ground state.", "The gap in r²SCAN is typically 20 to 30% too narrow, by our tests."], "structure": {"cell": {"a": 10.308, "c": 3.419}, "sites": [["Rb", "4f", 0.1095, 0.1095, 0], ["Li", "4g", 0.2015, 0.7985, 0], ["Zn", "8i", 0.1718, 0.4271, 0], ["O", "4f", 0.3583, 0.3583, 0], ["O", "8i", 0.1545, 0.6143, 0]], "relaxed_in": "r²SCAN", "starting_structure": "a measured one from the Crystallography Open Database"}, "values": {"static_permittivity": 9.54, "electronic_permittivity": 3.54, "ionic_permittivity": 6.0, "refractive_index": 1.88, "principal_refractive_indices": [1.878, 1.878, 1.891], "birefringence": 0.013, "reflectance_below_the_gap": 0.094, "electronic_polarisability_Å3_per_formula_unit": 9.95, "static_permittivity_tensor": [[9.66, 0, 0], [0, 9.66, 0], [0, 0, 9.3]], "electronic_permittivity_tensor": [[3.53, 0, 0], [0, 3.53, 0], [0, 0, 3.58]], "born_charges_e": [{"site": "Rb", "mean": 1.27, "tensor": [[1.31, -0.11, 0], [-0.11, 1.31, 0], [0, 0, 1.19]]}, {"site": "Li", "mean": 0.9, "tensor": [[0.88, 0.17, 0], [0.17, 0.88, 0], [0, 0, 0.94]]}, {"site": "Zn", "mean": 1.98, "tensor": [[1.87, -0.12, 0], [-0.35, 1.98, 0], [0, 0, 2.1]]}, {"site": "O1", "mean": -2.04, "tensor": [[-2.21, 0.42, 0], [0.42, -2.21, 0], [0, 0, -1.69]]}, {"site": "O2", "mean": -2.05, "tensor": [[-1.62, 0.02, 0], [0.24, -2.21, 0], [0, 0, -2.32]]}], "infrared_active_frequencies_cm-1": [75, 80, 95, 134, 181, 192, 251, 273, 295, 310, 398, 405, 452, 526, 572, 575, 599], "permittivity_that_each_adds": [0.58, 0.15, 0.26, 0.49, 0.13, 0.6, 0.48, 0.42, 0.29, 0.72, 0.39, 0.78, 0.12, 0.43, 0.13, 0.03, 0.0], "other_optical_frequencies_cm-1": [50, 61, 62, 69, 86, 92, 97, 109, 110, 126, 127, 130, 135, 144, 147, 147, 162, 166, 206, 258, 271, 272, 274, 299, 317, 329, 351, 371, 400, 412, 426, 430, 450, 454, 454, 494, 508, 531, 531, 572, 572, 574, 606, 610], "highest_polar_longitudinal_frequency_cm-1": 635}, "ground_state": {"method": "r²SCAN", "program": "dft", "energy_above_hull_meV_per_atom": 0, "magnetic_order": "none"}, "notes_on_the_results": {"notes": ["Of the 6.00 that the ions add to the mean permittivity, 0.78 comes from the vibration at 405 cm⁻¹ (kinetic energy 86% O and 13% Zn), 0.72 from that at 310 cm⁻¹ (74% O and 24% Zn) and 0.60 from that at 192 cm⁻¹ (79% Zn and 19% O). The lowest vibration that adds 0.1 or more is at 75 cm⁻¹ (68% Rb and 24% Zn), and adds 0.58. The polar vibrations' mean frequency, weighted by what each adds and taken over inverse squares, is 159 cm⁻¹.", "The lowest optical vibration's kinetic energy is 93% Rb, and the highest one's 62% Li and 37% O.", "The structure's symmetry forbids piezoelectricity."]}, "run_times": {"this_property": ["r²SCAN DFPT Γ-point phonons, permittivity and Born charges with their ground state (28 atoms, 40 k-points, further k-points of its own for the field's response): 71 s on 16 vCPUs (AMD EPYC)."]}}